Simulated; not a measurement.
{"formula": "Sc3Ag2Zn9", "space_group": "Immm", "property": "optical response and colour of a metal", "method": {"name": "r²SCAN", "program": "dft", "known_error": "In our tests on 21 metals, its reflectance near 633 nm missed the measured one by 4 percentage points in the median, but by 19 to 28 in copper, TiN and AuAl₂, and in an earlier test by 38 in VN."}, "notes": ["The spectrum is that of independent particles, without local fields or spin–orbit coupling. The free electrons' damping isn't calculated, but taken as 0.1 eV. The transitions between bands are smeared by 0.1 eV, and their lifetimes, which would smooth peaks and dips, are left out.", "A reflectance is a flat surface's at normal incidence, and the colour is that of its mirror reflection in daylight. They and ε are means over polarisations. The film is free-standing and has that mean ε, and the sunlight is AM1.5G. The sphere is far smaller than the wavelength, and a value for a range is a mean over photon energy. The dip is the lowest clear local minimum from 390 to 750 nm, and its place is only rough.", "The lowest plasmon is taken as the first energy at which ε₁ rises through zero with an ε₂ under 2, or under 5 if that zero is sharp. The strongest peak of energy loss can lie far higher. Over 8 eV ε₁ often grazes zero, so the plasmon can be many eV wide, and another zero could have counted. Its energy hasn't been tested against measurement."], "caution": "The crystal's structure or ground state is in some doubt; see the notes after the results.", "structure": {"cell": {"a": 4.287, "b": 8.491, "c": 12.731}, "sites": [["Sc", "2a", 0, 0, 0], ["Sc", "4i", 0, 0, 0.2904], ["Ag", "4h", 0, 0.1835, 0.5], ["Zn", "2d", 0.5, 0, 0.5], ["Zn", "8l", 0, 0.2821, 0.1371], ["Zn", "8l", 0, 0.3592, 0.3337]], "relaxed_in": "r²SCAN", "starting_structure": "a calculated one from the Alexandria database"}, "values": {"unscreened_plasma_energy_of_free_electrons_eV": 4.07, "least_unscreened_plasma_energy_over_polarisations_eV": 3.3, "polarisation_of_plasmon_and_onset": "along a", "lowest_plasmon_eV": 12.81, "interband_onset_eV": null, "reflectance_percent": {"450 nm": 48, "550 nm": 58, "633 nm": 65, "650 nm": 66}, "permittivity_at_633_nm": {"ε1": -11, "ε2": 19}, "dip_in_reflectance": {"wavelength_nm": 390, "reflectance_percent": 43}, "interband_ε2": {"0.5 eV": 71, "0.75 eV": 51, "1 eV": 40, "1.25 eV": 36, "1.5 eV": 29, "2 eV": 17, "3 eV": 9.6, "5 eV": 8.2}, "plasmonic_quality_−ε1/ε2_at_633_nm": 0.58, "colour_CIELAB": {"L*": 81, "a*": 1, "b*": 10, "C*": 10}, "sunlight_absorbed_by_an_opaque_piece_percent": 36, "daylight_through_a_10_nm_film_percent": 30, "width_of_hyperbolic_range_eV": 0.0, "absorption_of_a_small_sphere_in_water_um2_per_um3": {"400 to 700 nm": 20, "700 to 1350 nm": 4.2}, "mean_interband_ε2_from_800_to_2500_nm": 43}, "ground_state": {"method": "r²SCAN", "program": "dft", "energy_above_hull_meV_per_atom": 34, "magnetic_order": "none"}, "notes_on_the_results": {"notes": ["The free electrons' plasma energy is 4.07 eV (4.8 along a, 3.9 along b and 3.3 along c). The plasmon is given for light polarised along a, where the crystal conducts best. That polarisation's ε₁ first rises through zero at 2.27 eV, but with an ε₂ of 9.9 that is too damped to count as a plasmon. The lowest zero that is sharp, or has little loss, is the plasmon at 12.81 eV.", "Up to 8 eV, the mean ε₂ of the transitions between bands has a local peak of 13 at 3.9 eV. For light polarised along a, the ε₂ of the transitions between bands is already over 1 at 0.3 eV, the lowest energy that is looked at, so no onset is given. A clear window, in which it stays under 1 just above the plasmon, is looked for only where the plasmon lies under 5 eV.", "At 633 nm, by axis, ε is −6.1 + 9.7i along a, −15 + 27i along b and −11 + 19i along c. Depending on the polarisation, it reflects 58% along a, 70% along b and 67% along c, a contrast of 11 points by the unrounded values.", "The absorption of a small sphere of it in water has no strong, clear peak between 0.5 and 5 eV, but rises to 65 μm² per μm³ by 5 eV. The sphere's plasmon needs ε₁ near −3.5 and a small ε₂.", "From 2.27 eV to 3.90 eV, ε₁ is negative for one polarisation and positive for another, and that is the widest of several such stretches. But to count as hyperbolic it has to be larger in size than ε₂ in both, and no such range is 0.05 eV wide. Within that stretch it comes nearest at 3.04 eV, where ε is 4.0 + 10i along a, −3.7 + 9.3i along b and −0.78 + 9.7i along c.", "The remaining notes are on the crystal's structure and ground state.", "The crystal's relaxation moved far from the starting structure."]}, "run_times": {"this_property": ["r²SCAN single point with independent-particle optics (14 atoms, 288 k-points, 144-point k-mesh for the optics, 177 bands, k·p interpolation between the k-points): 2.7 min on 4 vCPUs (AMD EPYC)."]}}